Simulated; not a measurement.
{"formula": "MgAg2Zn9", "space_group": "P6/mmm", "property": "orbital make-up of the electronic states", "method": {"name": "r²SCAN, with Löwdin's projections of the states", "program": "our DFT code", "known_error": "In our tests on 61 crystals, our DFT code and VASP agreed within 0.05 eV on a centre and 1 point on a share nine times in ten, but another choice of orbitals often changes a share by 10 to 60% of itself, and typically moves a centre by 0.1 eV, or by 0.3 for an early metal's d and 0.7 for a metal's p."}, "notes": ["Our DFT code projects the states on free atoms' orbitals, made orthogonal by Löwdin's method, and our own script averages over energy, so counts and shares are approximate.", "A shell's centre is the mean energy of the middle 80% of its filled states, over all its element's atoms, and its marks are the means around their 10% and 90% points. Its count includes its share of the bonds, so a formally empty shell has one too.", "In our tests against measurement (in arXiv:1505.05245 and arXiv:2007.11150), r²SCAN put the d states of Zn and Cd 1.6 to 3.2 eV too high.", "Energies are from the Fermi level, and states are counted down to −12 eV, or −17 for Zn 3d. A shell may have gaps between its marks, so its centre is a mean and needn't be a level. Weight in a distant band can pull a mark far out, and the centre too.", "Densities of states are of both spins, and are converged to about 5%, except beside narrow peaks and in dips. Those at the Fermi level are averaged over about 0.1 eV, so beside a steep edge they take in its tail."], "caution": "Some of these results are doubtful; see the notes after them.", "structure": {"cell": {"a": 8.689, "c": 2.853}, "sites": [["Mg", "1a", 0, 0, 0], ["Ag", "2c", "1/3", "2/3", 0], ["Zn", "3f", 0.5, 0, 0], ["Zn", "6m", 0.1741, 0.3482, 0.5]], "relaxed_in": "r²SCAN", "starting_structure": "a calculated one from the Alexandria database"}, "values": {"filled_shells": {"Ag 4d": {"electrons_per_atom": 9.8, "centre_eV": -5.72, "lower_mark_eV": -7.5, "upper_mark_eV": -4.6}, "Zn 3d": {"electrons_per_atom": 10.0, "centre_eV": -7.75, "lower_mark_eV": -8.3, "upper_mark_eV": -7.1}}, "states_at_the_fermi_level_per_eV_per_atom": 0.22, "mean_states_per_eV_per_atom_in_ranges_from_the_fermi_level": {"−1.5 to 0 eV": 0.28, "−0.3 to 0 eV": 0.28, "0 to 0.3 eV": 0.21, "0 to 1.5 eV": 0.24}, "shares_at_the_fermi_level_percent": {"Ag 4d": 2, "Zn 3d": 1, "the rest": 97}, "states_at_the_fermi_level_per_eV_per_atom_of_its_element": {"Ag 4d": 0.026, "Zn 3d": 0.004}}, "ground_state": {"method": "r²SCAN", "program": "our DFT code", "energy_above_hull_meV_per_atom": 83, "magnetic_order": "none"}, "notes_on_the_results": {"notes": ["Within 1.5 eV of the Fermi level the density of states, per eV and atom and averaged over about 0.1 eV, is highest (0.31) at +1.40 eV. Within 1.5 eV of the Fermi level it is lowest (0.19) at +0.35 eV.", "The rest of the states lies in shells that aren't named, such as most elements' outer s, or in no orbital, as between the atoms. At the Fermi level it is so large that the named shells are a poor description. Most metals' empty p shells aren't projected on, so their neighbours' counts and shares take in part of that weight."]}, "run_times": {"this_property": ["Our DFT code, r²SCAN single point with density of states (12 atoms, 300 k-points, 1,863-point k-mesh for the density of states): 37 s on 16 vCPUs (Intel Xeon)."]}}